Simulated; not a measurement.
{"formula": "Sn2P2S6", "space_group": "Pc", "property": "relaxed structure and ground state", "method": {"name": "OFR2", "program": "VASP 6.6.1", "in_general": "The crystal is relaxed with density functional theory in VASP, a plane-wave PAW code, using OFR2, a meta-GGA functional that takes the density's Laplacian in place of the orbitals' kinetic energy, with spin. DFT starts from a learned potential's guess (PET-MAD or PET-OMat) where that lies near the starting structure, and from the starting structure too where the guess goes far. A few collinear magnetic orders are tried wherever a moment survives, and the relaxation keeps the starting symmetry unless such an order lowers it. All this is at 0 K, for perfectly ordered crystals, without zero-point energy, spin–orbit coupling, a Hubbard U or long-range dispersion forces. VASP gives the energies, forces and stresses, and our own optimiser moves the atoms and the cell, with the stress corrected for the finite cutoff. In our tests 14 of 17 magnets with up to four atoms gave a result, for 4 to 38 core-hours each, and most larger ones hadn't after three hours on 16 CPUs. Its stress missed its energy's slope by enough to move the volumes of elemental H, Mn and Fe by 4 to 5%, and its forces on Zr were noisy by up to 0.08 eV/Å. Two elements that it doesn't take here converged in it to energies that seem too low by over 0.1 eV per atom, and a compound could do the same.", "caveats": ["In our tests this functional took one or more elements, which it isn't run on, to energies that seem too low by over 0.1 eV per atom. A compound could do the same."]}, "notes": ["Its formula, as written here, counts as 2 formula units."], "structure": {"cell": {"a": 6.531, "b": 7.483, "c": 11.456, "beta": 123.99}, "sites": [["Sn", "2a", 0, 0.1115, 0], ["Sn", "2a", 0.4463, 0.3697, 0.5065], ["P", "2a", 0.0669, 0.3647, 0.6447], ["P", "2a", 0.3255, 0.146, 0.7777], ["S", "2a", 0.1004, 0.0538, 0.2621], ["S", "2a", 0.2989, 0.4443, 0.1537], ["S", "2a", 0.4807, 0.0665, 0.6723], ["S", "2a", 0.5628, 0.2432, 0.9739], ["S", "2a", 0.8344, 0.249, 0.4535], ["S", "2a", 0.8956, 0.4521, 0.7371]], "relaxed_in": "OFR2", "starting_structure": "a measured one from the Crystallography Open Database", "before_relaxation": {"space_group": "Pc", "cell": {"a": 6.513, "b": 7.488, "c": 11.31, "beta": 124}, "sites": [["Sn", "2a", 0, 0.1144, 0], ["Sn", "2a", 0.4363, 0.3755, 0.5009], ["P", "2a", 0.0682, 0.3608, 0.6566], ["P", "2a", 0.322, 0.1447, 0.7904], ["S", "2a", 0.0979, 0.052, 0.278], ["S", "2a", 0.2975, 0.4483, 0.1672], ["S", "2a", 0.4813, 0.0633, 0.6877], ["S", "2a", 0.5606, 0.2437, 0.9879], ["S", "2a", 0.8361, 0.2511, 0.4628], ["S", "2a", 0.8992, 0.4462, 0.7518]]}}, "values": {"volume_Å3_per_atom": 23.21, "density_g_per_cm3": 3.52, "formation_energy_eV_per_atom": -0.372, "band_gap_eV": 1.94, "least_direct_gap_eV": 2.06, "magnetic_order": "none"}, "measured": ["Measured at an unlisted temperature: a = 6.513 Å, b = 7.488 Å, c = 11.310 Å and β = 124.00° (Zeitschrift für Naturforschung B 29, 312, 1974; COD 7222638). The relaxed volume is 1.5% larger. In the measured cell, the relaxed fractional coordinates put every atom within 0.16 Å of its measured place."], "notes_on_the_results": {"notes": ["Relaxed Sn₂P₂S₆ (its formula unit is taken as SnPS₃): space group Pc, 20 atoms in the primitive cell, 23.21 Å³ per atom, 3.52 g/cm³", "Neighbours: Sn1 and Sn2 have 5 S at 2.70 to 3.07 Å [2 more S at 3.37 to 3.44 Å]. P1 and P2 have 3 S at 2.02 to 2.05 Å and 1 P at 2.23 Å. S1 and S6 have 1 P at 2.03 Å and 1 Sn at 2.70 to 2.73 Å (P–S–Sn 86 to 92°). S2, S3, S4 and S5 have 1 P at 2.02 to 2.05 Å and 2 Sn at 2.74 to 3.07 Å. The shortest Sn–P distance is 3.29 Å.", "DFT ends in this structure both from the starting structure and from a learned potential's guess.", "Formation energy: −0.372 eV per atom, from grey Sn (space group Fd-3m), black P (space group Cmce; measured enthalpies usually start from red P or else from white P, which lies higher) and orthorhombic S₈ (space group Fddd).", "Magnetism: no moments survive from a start with parallel spins.", "Band gap (OFR2): 1.94 eV, indirect, from a point near k = (0.07, 0.33, −0.07) to a point near k = (0.5, 0.25, 0). The least direct gap is 2.06 eV, at a point near k = (0.43, 0, −0.73). Here k is in the reciprocal axes of the conventional cell."]}, "run_times": {"this_calculation": ["VASP, OFR2 single point, 2 runs (20 atoms, 12 k-points, spin-polarised, light settings): 6.1 to 7.7 min each on 4 vCPUs (AMD EPYC).", "The learned potential PET-OMat, finite-difference Hessian to precondition DFT's relaxation, 3 runs (20 atoms): 10 to 19 s each on 4 vCPUs, summing to 46 s.", "VASP, OFR2 relaxation, 3 runs (20 atoms): from 6.8 min (12 k-points, 5 steps) to 11 min (8 k-points, 7 steps) on 16 vCPUs (AMD EPYC), summing to 25 min.", "VASP, OFR2 single point with band energies (20 atoms, 24 k-points, bands at 145 k-points): 12 min on 16 vCPUs (AMD EPYC).", "Together these used 11 vCPU-hours."]}}